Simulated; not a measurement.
{"formula": "BaV2(P2O7)2", "space_group": "P-1", "property": "Bader charges", "method": {"name": "r²SCAN+U (U = 1 eV on V), with Bader's analysis of the density", "program": "our DFT code", "known_error": "In our tests on over 100 crystals, our DFT code's and VASP's mean charges of an element differed by 0.01 e in the median, and by about 0.3 e at most, in perchlorates, where our DFT code's match a calculation with all the electrons."}, "notes": ["Sites are numbered by element in the order of the structure's list, and are given only where an element's atoms differ by 0.05 e or more.", "A Bader charge is not an oxidation state: in a salt it's usually smaller, and in an alloy it also counts how the atoms share the space.", "Our own script averages the atoms' charges, and gives any maximum of the density on a bond between two like atoms of a non-metal or metalloid to those atoms.", "The remaining notes are on the crystal's structure and ground state.", "In our tests on oxides, the gap in r²SCAN with a U missed measured ones by 0.5 eV on average, and was about as often too wide as too narrow.", "r²SCAN+U can choose the wrong magnetic order, or give one to a crystal that really has none."], "caution": "The crystal's structure or ground state is in some doubt; see the notes after the results.", "structure": {"cell": {"a": 6.157, "b": 6.31, "c": 7.911, "alpha": 96.44, "beta": 101.25, "gamma": 105.71}, "sites": [["Ba", "1a", 0, 0, 0], ["V", "2i", 0.3788, 0.6945, 0.2296], ["P", "2i", 0.1855, 0.47, 0.8096], ["P", "2i", 0.4791, 0.2467, 0.334], ["O", "2i", 0.0626, 0.6764, 0.2612], ["O", "2i", 0.2175, 0.6462, 0.9674], ["O", "2i", 0.2611, 0.6011, 0.6589], ["O", "2i", 0.3107, 0.3609, 0.2429], ["O", "2i", 0.3356, 0.3144, 0.8463], ["O", "2i", 0.4326, 0.0233, 0.2175], ["O", "2i", 0.4719, 0.2314, 0.5209]], "relaxed_in": "r²SCAN+U (U = 1 eV on V)", "starting_structure": "a calculated one from the Materials Project"}, "values": {"mean_charges_e": {"Ba": 1.72, "V": 2.08, "P": 3.88, "O": -1.53}, "charges_of_unlike_sites_e": {"O1": -1.51, "O2": -1.53, "O3": -1.6, "O4": -1.53, "O5": -1.51, "O6": -1.53, "O7": -1.5}, "mean_basin_volumes_Å3": {"Ba": 25.5, "V": 7.9, "P": 2.8, "O": 15.4}}, "ground_state": {"method": "r²SCAN+U", "program": "our DFT code", "energy_above_hull_meV_per_atom": 0, "magnetic_order": "ferromagnetic", "kind_of_order_is_decided_in_this_method": false}, "notes_on_the_results": {"notes": ["The basins leave out 6% of the cell, where the density is under 0.001 electrons per bohr³.", "The remaining notes are on the crystal's structure and ground state.", "The magnetic order is undecided, since the lowest states are too close to rank with confidence.", "The gap depends on the order: in r²SCAN+U and on the same k-points, another state, with opposed spins and no net moment, has a gap that is 0.18 eV wider."]}, "run_times": {"this_property": ["Our DFT code, r²SCAN+U single point with Bader charges (21 atoms, 144 k-points, spin-polarised): 50 s on 16 vCPUs (AMD EPYC)."]}}